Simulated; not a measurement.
{"material": "Au(001) on Ga₂O₃(010) (β-gallia structure)", "family": "metal films on oxides and halides", "design": {"metal": "Au(001)", "substrate": "Ga2O3(010)"}, "interface": "Au(001) on Ga₂O₃(010) (β-gallia structure)", "metal_structure": "fcc", "model": "A clean film on a clean face, at 0 K. It is strained to a common cell with at least six of its atoms to a layer, and never to a smaller one or a multiple of that, even where the two lattices match, so it usually meets the face at many different sites. The work of adhesion is the work to part them, or twice the metal's surface energy if that is less. The contact angle follows from it by the Young–Dupré equation.", "method": "r²SCAN+rVV10 with PAW at 450 eV, in the DFT code. The learned potential PET-MAD searched for the face's reconstruction and the film's placing, and DFT relaxed the lowest that it found, with the ceramic's lower half held and the film's outer layers rigid. There is no dipole correction. Each material's crystal and surface energy, and an insulator's band edges, were calculated once beforehand, and aren't among this design's timed runs.", "check_against_measurements": {"summary": "The work of adhesion was compared with published wetting, mostly read at second hand (Harding 1970, Ogino 1973, Li 1992, Gladkikh 2015, and others). Nearly all is of liquid drops, whose works were divided by 0.78, the median ratio of the liquids' measured tensions to the calculated surface energies. On 46 pairs, changes were 0.73 J/m² off, against 0.84 for predicting none, but changes of substrate alone were no better than predicting none, and Fe, Co and Ni on silica came out about 1 J/m² too low. So the least change is supported only for a change of metal. A single contact angle, fitted to all pairs, does better, at 0.60. Pairs that reacted in the laboratory were left out, though some are allowed here, such as Ti on MgO. The angle was not scored, and the height and the barrier are unchecked. Three pairs that were found later, on Y₂O₃ and BaTiO₃, were missed by 0.4 to 0.6 J/m², and leave those figures nearly as they are. Only 16 of the listed crystals were compared, so the rest are unchecked, as are films of Sb, Bi and compounds.", "properties": {"work of adhesion": {"bar": "missed, with an error in a change of 0.73 J/m² where at most 0.45 was allowed, and 73% of signs right where 80% were needed", "least_change_taken_as_resolved": "0.8 J/m²"}}, "failed": {"a work of adhesion's change between two substrates": "an error in a change of 0.68 J/m², against a bar of 0.45 and 0.60 for predicting no change"}}, "work_of_adhesion_J_per_m2": 1.27, "work_to_part_J_per_m2": 1.27, "work_to_part_before_sides_relax_J_per_m2": 1.88, "work_to_part_by_PET_MAD_J_per_m2": 0.81, "contact_angle_degrees": 95, "metal_surface_energy_J_per_m2": 1.39, "ceramic_surface_energy_mean_of_both_faces_J_per_m2": 2.01, "first_layer_above_highest_ceramic_atom_angstrom": 2.05, "first_layer_to_nearest_ceramic_atom": {"Au–Ga": {"least_angstrom": 2.61, "mean_angstrom": 2.95}, "Au–O": {"least_angstrom": 2.23, "mean_angstrom": 2.53}}, "in_the_top_angstrom_of_a_cell_of_the_bare_face": "6 O and 4 Ga", "area_angstrom2": 68.7, "film_principal_strains": [0.0224, -0.0008], "angle_as_laid_between_film_shortest_in_plane_bond_and_face_shortest_repeat_degrees": 0.0, "k_mesh": [5, 2, 1], "electron_barrier_with_HSE06_edges_eV": 1.83, "ceramic_HSE06_gap_on_its_mesh_eV": 4.26, "barrier_range_over_the_middle_atoms_eV": 0.82, "barrier_definition": "The bulk's HSE06 conduction edge, lined up on the electrostatic potential at the slab's middle atoms, less the slab's r²SCAN+rVV10 Fermi level. The range is the span of those atoms' line-ups. That span is between single sites of a thin, relaxed slab, and isn't the mean's error. In 173 test designs the innermost atoms alone moved the mean by at most about 0.25 eV.", "bulk_HSE06_and_r2SCAN_edges_seconds_on_16_CPUs": 66, "crystals": ["Ga₂O₃ is indexed in C2/m, with a = 12.210 Å, b = 3.032 Å, c = 5.794 Å, β = 103.8°, as DFT relaxed it."], "structure_relaxed_by_PET_MAD": {"cell_angstrom": [[-1.368, 5.63, 0.0], [-12.202, 0.0, 0.0], [0.0, 0.0, 27.078]], "elements": ["Ga", "Ga", "Ga", "Ga", "O", "O", "O", "O", "O", "O", "Ga", "Ga", "Ga", "Ga", "O", "O", "O", "O", "O", "O", "Ga", "Ga", "Ga", "Ga", "O", "O", "O", "O", "O", "O", "Ga", "Ga", "Ga", "Ga", "O", "O", "O", "O", "O", "O", "Ga", "Ga", "Ga", "Ga", "O", "O", "O", "O", "O", "O", "Ga", "Ga", "Ga", "Ga", "O", "O", "O", "O", "O", "O", "Au", "Au", "Au", "Au", "Au", "Au", "Au", "Au", "Au", "Au", "Au", "Au", "Au", "Au", "Au", "Au", "Au", "Au", "Au", "Au", "Au", "Au", "Au", "Au", "Au", "Au", "Au", "Au", "Au", "Au", "Au", "Au"], "positions_angstrom": [[-5.7, 4.509, 5.843], [-7.867, 1.117, 5.842], [-2.08, 0.945, 5.85], [-11.49, 4.684, 5.85], [-4.823, 3.044, 5.566], [-8.747, 2.581, 5.566], [-13.172, 4.216, 5.524], [-0.398, 1.412, 5.524], [-9.691, 5.052, 5.501], [-3.879, 0.574, 5.5], [-11.604, 1.645, 7.02], [-1.965, 3.984, 7.02], [-8.916, 3.665, 7.067], [-4.653, 1.963, 7.068], [-10.246, 0.399, 7.186], [-3.324, 5.229, 7.186], [-6.508, 1.296, 7.074], [-7.061, 4.332, 7.073], [-2.647, 2.23, 7.177], [-10.922, 3.399, 7.177], [-6.082, 4.481, 8.649], [-7.489, 1.15, 8.649], [-2.152, 0.874, 8.649], [-11.418, 4.756, 8.649], [-4.843, 3.133, 8.649], [-8.727, 2.498, 8.649], [-1.057, 4.171, 8.649], [-12.513, 1.46, 8.649], [-9.429, 5.008, 8.649], [-4.141, 0.622, 8.649], [-11.523, 1.678, 10.189], [-2.047, 3.953, 10.19], [-8.956, 3.692, 10.093], [-4.615, 1.941, 10.093], [-10.292, 0.315, 10.192], [-3.279, 5.316, 10.19], [-6.451, 1.341, 10.16], [-7.119, 4.291, 10.159], [-2.653, 2.187, 10.189], [-10.917, 3.442, 10.183], [-6.174, 4.456, 11.743], [-7.399, 1.178, 11.743], [-2.124, 0.774, 11.766], [-11.448, 4.856, 11.766], [-4.891, 3.171, 11.582], [-8.674, 2.472, 11.588], [-1.043, 4.172, 11.764], [-12.528, 1.453, 11.762], [-9.436, 5.08, 11.66], [-4.137, 0.556, 11.664], [-11.577, 1.73, 13.33], [-1.99, 3.9, 13.334], [-8.951, 3.718, 12.937], [-4.619, 1.925, 12.933], [-10.201, 0.511, 13.225], [-3.368, 5.118, 13.224], [-6.361, 1.445, 13.242], [-7.223, 4.252, 13.243], [-2.768, 2.188, 13.134], [-10.806, 3.444, 13.117], [-4.312, 4.975, 15.3], [-5.083, 7.719, 15.48], [-7.901, 6.941, 15.466], [-10.619, 6.215, 15.3], [-13.56, 5.6, 15.389], [-7.006, 4.177, 15.468], [-11.209, 9.099, 15.478], [-14.247, 8.418, 15.308], [-2.435, 3.848, 17.412], [-3.141, 6.661, 17.447], [-6.004, 5.939, 17.474], [-8.923, 5.249, 17.475], [-11.783, 4.534, 17.45], [-6.691, 8.792, 17.478], [-9.596, 8.027, 17.471], [-12.488, 7.347, 17.415], [-4.241, 4.897, 19.527], [-4.925, 7.713, 19.527], [-7.805, 7.009, 19.527], [-10.684, 6.305, 19.527], [-13.564, 5.601, 19.527], [-7.121, 4.194, 19.527], [-11.368, 9.12, 19.527], [-14.248, 8.416, 19.527], [-2.459, 3.842, 21.578], [-3.143, 6.657, 21.578], [-6.023, 5.953, 21.578], [-8.902, 5.249, 21.578], [-11.782, 4.545, 21.578], [-6.707, 8.768, 21.578], [-9.586, 8.064, 21.578], [-12.466, 7.361, 21.578]]}, "structure_relaxed_by_DFT": {"cell_angstrom": [[-1.368, 5.63, 0.0], [-12.202, 0.0, 0.0], [0.0, 0.0, 27.078]], "elements": ["Ga", "Ga", "Ga", "Ga", "O", "O", "O", "O", "O", "O", "Ga", "Ga", "Ga", "Ga", "O", "O", "O", "O", "O", "O", "Ga", "Ga", "Ga", "Ga", "O", "O", "O", "O", "O", "O", "Ga", "Ga", "Ga", "Ga", "O", "O", "O", "O", "O", "O", "Ga", "Ga", "Ga", "Ga", "O", "O", "O", "O", "O", "O", "Ga", "Ga", "Ga", "Ga", "O", "O", "O", "O", "O", "O", "Au", "Au", "Au", "Au", "Au", "Au", "Au", "Au", "Au", "Au", "Au", "Au", "Au", "Au", "Au", "Au", "Au", "Au", "Au", "Au", "Au", "Au", "Au", "Au", "Au", "Au", "Au", "Au", "Au", "Au", "Au", "Au"], "positions_angstrom": [[-5.7, 4.509, 5.843], [-7.867, 1.117, 5.842], [-2.08, 0.945, 5.85], [-11.49, 4.684, 5.85], [-4.823, 3.044, 5.566], [-8.747, 2.581, 5.566], [-13.172, 4.216, 5.524], [-0.398, 1.412, 5.524], [-9.691, 5.052, 5.501], [-3.879, 0.574, 5.5], [-11.604, 1.645, 7.02], [-1.965, 3.984, 7.02], [-8.916, 3.665, 7.067], [-4.653, 1.963, 7.068], [-10.246, 0.399, 7.186], [-3.324, 5.229, 7.186], [-6.508, 1.296, 7.074], [-7.061, 4.332, 7.073], [-2.647, 2.23, 7.177], [-10.922, 3.399, 7.177], [-6.082, 4.481, 8.649], [-7.489, 1.15, 8.649], [-2.152, 0.874, 8.649], [-11.418, 4.756, 8.649], [-4.843, 3.133, 8.649], [-8.727, 2.498, 8.649], [-1.057, 4.171, 8.649], [-12.513, 1.46, 8.649], [-9.429, 5.008, 8.649], [-4.141, 0.622, 8.649], [-11.524, 1.676, 10.19], [-2.05, 3.952, 10.188], [-8.959, 3.695, 10.094], [-4.612, 1.935, 10.094], [-10.294, 0.314, 10.173], [-3.278, 5.315, 10.173], [-6.45, 1.343, 10.146], [-7.122, 4.288, 10.145], [-2.65, 2.186, 10.16], [-10.922, 3.442, 10.161], [-6.179, 4.458, 11.733], [-7.395, 1.17, 11.733], [-2.132, 0.77, 11.756], [-11.44, 4.851, 11.752], [-4.896, 3.176, 11.562], [-8.671, 2.46, 11.565], [-1.037, 4.175, 11.739], [-12.536, 1.446, 11.742], [-9.426, 5.068, 11.628], [-4.149, 0.563, 11.631], [-11.573, 1.714, 13.308], [-1.993, 3.906, 13.308], [-8.96, 3.7, 12.914], [-4.613, 1.934, 12.912], [-10.182, 0.514, 13.168], [-3.387, 5.103, 13.169], [-6.35, 1.442, 13.215], [-7.241, 4.25, 13.214], [-2.758, 2.19, 13.079], [-10.812, 3.431, 13.075], [-4.336, 4.962, 15.255], [-5.052, 7.73, 15.439], [-7.868, 6.938, 15.436], [-10.598, 6.235, 15.255], [-13.567, 5.612, 15.324], [-7.037, 4.155, 15.438], [-11.243, 9.098, 15.44], [-14.251, 8.427, 15.287], [-2.434, 3.865, 17.343], [-3.145, 6.66, 17.376], [-6.002, 5.942, 17.392], [-8.924, 5.238, 17.398], [-11.785, 4.546, 17.377], [-6.686, 8.79, 17.402], [-9.603, 8.02, 17.396], [-12.496, 7.342, 17.344], [-4.241, 4.895, 19.397], [-4.925, 7.71, 19.397], [-7.805, 7.006, 19.397], [-10.684, 6.302, 19.397], [-13.564, 5.599, 19.397], [-7.121, 4.191, 19.397], [-11.368, 9.118, 19.397], [-14.248, 8.414, 19.397], [-2.46, 3.839, 21.447], [-3.144, 6.654, 21.447], [-6.023, 5.95, 21.447], [-8.903, 5.247, 21.447], [-11.782, 4.543, 21.447], [-6.707, 8.766, 21.447], [-9.587, 8.062, 21.447], [-12.466, 7.358, 21.447]]}, "run_times": ["search of a film's placings with PET-MAD (92 atoms): 81 s on 16 vCPUs (AMD EPYC).", "r²SCAN+rVV10 relaxation of a slab, 5 runs (32 to 92 atoms): 57 to 247 s each on 16 vCPUs (Intel Xeon).", "r²SCAN+rVV10 levels of a slab (92 atoms): 62 s on 16 vCPUs (AMD EPYC)."]}